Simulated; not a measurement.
{"formula": "GdAl3(BO3)4", "space_group": "R32", "property": "lattice thermal conductivity", "of": {"temperature_K": 600}, "method": {"name": "the phonons' Boltzmann equation with three-phonon, four-phonon and isotope scattering but none by spins, and wave-like tunnelling between branches, on forces from r²SCAN", "program": "The DFT code, phono3py 4.13 and FourPhonon 1.3, with our own scripts for the force constants", "known_error": "In our test of r²SCAN near 300 K on 44 crystals that are bonded in three dimensions, it lay typically 13% above single crystals' measured values and 50% above polycrystals', and one in ten was off by a factor of 2. None of those was a metal or a magnet, or held hydrogen."}, "notes": ["The conductivity is a mean over directions, for the perfect lattice as it is at 0 K, whether or not that survives to this temperature.", "The force constants were fitted to the forces in 70 randomly displaced supercells, with Born charges found by perturbation theory with PBEsol, on the crystal as relaxed in that.", "The forces are those of the ferromagnetic state that was calculated, at 0 K. Heat that the spins carry is left out, and so is their scattering of phonons. That scattering would lower the lattice's part, above all where the spins are disordered. In our test at 300 K, MnF₂, MnO and MnTe, and NiO and Fe₂O₃ with a U, came out at 0.7 to 1.4 times their measured conductivities, but Cr₂O₃ at 3.4 times.", "The strongest bonds set the cubic forces' share, which says little of a loosely held atom.", "The carriers' medians are weighted by the heat that each mode carries, and that of the free path needn't be the product of the other two. These medians follow whichever modes still carry the heat, so more scattering can raise them.", "Branches are counted from the lowest at each wavevector.", "The phonons' mesh has 375 wavevectors, and a listed mode's share of the heat is that of all its equivalent wavevectors together. The modes nearest Γ also stand for the longer waves that the mesh misses, so their shares, and those of the lowest frequencies, depend on the mesh.", "Tunnelling between branches is in the conductivity, and is left out of the shares of the heat and of the medians.", "An element's sites are numbered in the order in which the structure lists them.", "The heat capacity and the diffusivity too are the vibrations' alone.", "Wavevectors q are in the reciprocal axes of the conventional cell.", "The remaining notes are on the crystal's structure and ground state.", "The gap in r²SCAN is typically 20 to 30% too narrow, by our tests.", "r²SCAN can choose the wrong magnetic order, or give one to a crystal that really has none."], "caution": "The crystal's structure or ground state is in some doubt; see the notes after the results.", "structure": {"cell": {"a": 9.307, "c": 7.253}, "sites": [["Gd", "3a", 0, 0, 0], ["Al", "9d", 0.556, 0, 0], ["B", "3b", 0, 0, 0.5], ["B", "9e", 0.4424, 0, 0.5], ["O", "9e", 0.5908, 0, 0.5], ["O", "9e", 0.8513, 0, 0.5], ["O", "18f", 0.0335, 0.2185, 0.1898]], "relaxed_in": "r²SCAN", "starting_structure": "a measured one from the Crystallography Open Database"}, "values": {"conductivity_W_per_m_K": 5.3, "conductivity_by_axis_W_per_m_K": {"a": 5.3, "b": 5.3, "c": 5.1}, "isotopically_pure_conductivity_W_per_m_K": 5.3, "conductivity_in_100_nm_grains_W_per_m_K": 4.7, "conductivity_by_axis_within_one_100_nm_grain_W_per_m_K": {"a": 4.8, "b": 4.8, "c": 4.4}, "frequency_below_which_heat_is_carried_in_100_nm_grains_cm-1": {"50%": 138, "90%": 354}, "percent_of_heat_by_the_lowest_three_branches_in_100_nm_grains": 40, "lattice_thermal_diffusivity_mm2_per_s": 1.4, "isochoric_heat_capacity_MJ_per_m3_K": 3.78, "heat_carriers": {"median_free_path_nm": 8.8, "median_speed_km_per_s": 3.3, "median_lifetime_ps": 2.5, "percent_of_heat_capacity_that_carries_half_the_heat": 2.4}, "frequency_below_which_heat_is_carried_cm-1": {"50%": 126, "90%": 328}, "percent_of_heat_by_frequency_cm-1": {"0 to 50": 11, "50 to 100": 30, "100 to 150": 17, "150 to 200": 18, "200 to 250": 6, "250 to 300": 5, "300 to 350": 3, "350 to 400": 2, "400 to 450": 2, "450 to 500": 1, "over 500": 4}, "percent_of_heat_by_branch": {"1": 16, "2": 17, "3": 12, "4": 12, "5": 11, "6": 9, "7 to 60": 22}, "modes_that_carry_the_most_heat": [{"branch": 2, "at": "q = (1/5, 0, 0)", "equivalent_wavevectors": 6, "frequency_cm-1": 41, "speed_km_per_s": 4.6, "lifetime_ps": 13, "percent_of_heat": 3.9}, {"branch": 1, "at": "q = (1/5, 0, 0)", "equivalent_wavevectors": 6, "frequency_cm-1": 33, "speed_km_per_s": 4.0, "lifetime_ps": 15, "percent_of_heat": 3.4}, {"branch": 3, "at": "q = (1/5, 0, 0)", "equivalent_wavevectors": 6, "frequency_cm-1": 69, "speed_km_per_s": 5.7, "lifetime_ps": 5.6, "percent_of_heat": 2.6}, {"branch": 3, "at": "q = (0, 0, 1/5)", "equivalent_wavevectors": 2, "frequency_cm-1": 66, "speed_km_per_s": 5.5, "lifetime_ps": 13, "percent_of_heat": 2.4}, {"branch": 2, "at": "q = (1/5, 0, 1/5)", "equivalent_wavevectors": 6, "frequency_cm-1": 55, "speed_km_per_s": 3.4, "lifetime_ps": 12, "percent_of_heat": 1.9}, {"branch": 3, "at": "q = (0, 1/5, 1/5)", "equivalent_wavevectors": 6, "frequency_cm-1": 84, "speed_km_per_s": 4.9, "lifetime_ps": 5.3, "percent_of_heat": 1.8}, {"branch": 2, "at": "q = (0, 1/5, 1/5)", "equivalent_wavevectors": 6, "frequency_cm-1": 57, "speed_km_per_s": 3.9, "lifetime_ps": 6.7, "percent_of_heat": 1.4}, {"branch": 6, "at": "q = (1/5, 1/5, 1/5)", "equivalent_wavevectors": 12, "frequency_cm-1": 187, "speed_km_per_s": 6.9, "lifetime_ps": 1.6, "percent_of_heat": 1.4}], "heat_capacity_weighted_anharmonic_linewidth_percent_of_frequency": 2.4, "cubic_forces_at_classical_thermal_displacements_percent_of_harmonic": 16, "four_phonon_percent_of_heat_carrying_phonons_scattering": 12, "tunnelling_percent_of_conductivity": 20}, "ground_state": {"method": "r²SCAN", "program": "dft", "energy_above_hull_meV_per_atom": 0, "magnetic_order": "ferromagnetic", "kind_of_order_is_decided_in_this_method": false}, "notes_on_the_results": {"notes": ["The conductivity would be 12% higher without four-phonon scattering, and unchanged in the relaxation-time approximation.", "Our own correction for the longest sound waves, which phono3py's mesh samples poorly, gives 8% of the conductivity.", "The grains' walls are taken to scatter every phonon. The conductivity in grains includes 1.0 W/(m K) of tunnelling, which was calculated again with the walls' scattering added to the modes' widths. The values by axis within one grain include tunnelling.", "Tunnelling isn't calculated again for the mean values without four-phonon scattering and with one isotope of each element, but is held at 1.0 W/(m K).", "By the fitted force constants, the lowest optical mode at Γ is 67 cm⁻¹, with 46% of its kinetic energy on Gd and 43% on O (19% on O1 and 17% on O3); and the lowest mode of the waves that double the cell, at q = (1/2, 0, 1/2), is 63 cm⁻¹, with 77% of its kinetic energy on Gd and 17% on O (12% on O3). A mode can be low because its atoms are heavy, so these shares needn't show which atom is held most loosely.", "A separate calculation of its harmonic spectrum, by frozen waves, found no imaginary mode at its own wavevectors.", "The remaining notes are on the crystal's structure and ground state.", "The magnetic order is undecided, since the lowest states are too close to rank with confidence."]}, "run_times": {"this_property": ["Drawing of randomly displaced supercells: 3 s on 4 vCPUs (AMD EPYC).", "r²SCAN single point, 74 runs (spin-polarised): from 10 s (60 atoms, 6 k-points) to 36 s (100 atoms, 12 k-points) on 16 vCPUs, summing to 25 min.", "PBEsol single point, 2 runs (20 atoms, spin-polarised): 12 s (4×4×4 k-mesh) and 24 s (208 k-points) on 4 vCPUs (AMD EPYC).", "PBEsol relaxation (20 atoms, 4×4×4 k-mesh, spin-polarised, 5 steps): 18 s on 4 vCPUs (AMD EPYC).", "PBEsol single point with band energies, 2 runs (20 atoms, 208 k-points, spin-polarised): 15 s (bands at 65 k-points) and 17 s (bands at 60 k-points) on 16 vCPUs (AMD EPYC).", "PBEsol DFPT permittivity and Born charges with their ground state (20 atoms, 4×4×4 k-mesh, further k-points of its own for the field's response, spin-polarised): 23 s on 16 vCPUs (AMD EPYC).", "phono3py and FourPhonon, phonon Boltzmann transport with three-phonon scattering and randomly sampled four-phonon processes, after a fit of force constants to given forces (20 atoms, 375 three-phonon q-points): 4.4 min on 16 vCPUs (Intel Xeon).", "Together these used 8.1 vCPU-hours."]}}